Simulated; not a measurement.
{"formula": "YZrCu4", "space_group": "Pmmm", "property": "plasma frequency and Fermi velocity", "method": {"name": "r²SCAN", "program": "The DFT code and BoltzTraP2 26.3.1", "known_error": "In our tests on 28 metals, its plasma frequencies missed the measured ones by 13% in the median and were mostly too high, most of all in the magnets Fe and FeSn, at 1.7 and 2.6 times the measured."}, "notes": ["BoltzTraP2 interpolated the bands from 840 irreducible k-points. The sums over the Fermi surface are at 300 K, without spin–orbit coupling. The plasma frequency is Drude's, unscreened. All electrons are taken to have one mean free path λ, which isn't calculated. Correlations that make electrons heavier are left out."], "values": {"plasma_frequency_eV": 4.57, "rms_fermi_velocity_1e5_m_per_s": 4.52, "resistivity_times_mean_free_path_1e-16_ohm_m2": 11.5, "lowest_plasma_frequency_eV": 4.43, "highest_plasma_frequency_eV": 4.71, "resistivity_times_mean_free_path_along_best_axis_1e-16_ohm_m2": 11.2, "resistivity_times_mean_free_path_along_worst_axis_1e-16_ohm_m2": 11.8}, "structure": {"cell": {"a": 3.207, "b": 4.224, "c": 7.325}, "sites": [["Y", "1a", 0, 0, 0], ["Zr", "1g", 0, 0.5, 0.5], ["Cu", "2s", 0.5, 0, 0.3385], ["Cu", "2t", 0.5, 0.5, 0.1732]], "relaxed_in": "r²SCAN", "starting_structure": "a calculated one from the Alexandria database"}, "ground_state": {"method": "r²SCAN", "program": "dft", "energy_above_hull_meV_per_atom": 66, "magnetic_order": "none"}, "notes_on_the_results": {"notes": ["The plasma frequency is 4.71 eV along c, 4.55 along b and 4.43 along a, with a root mean square of 4.57. On their own k-mesh, these sums have 0.65 states per eV and atom at the Fermi level.", "The resistivity times λ is 11.2 × 10⁻¹⁶ Ω m² along c, 11.3 along b and 11.8 along a, with a harmonic mean of 11.5."]}, "run_times": {"this_property": ["r²SCAN single point with band energies, 3 runs (6 atoms, 432 k-points): from 17 s (bands at 144 k-points) to 24 s (bands at 320 k-points) on 4 vCPUs (AMD EPYC), summing to 64 s.", "r²SCAN single point with band energies, 2 runs (6 atoms, 432 k-points): 6 s (bands at 347 k-points) and 10 s (bands at 840 k-points) on 16 vCPUs (AMD EPYC).", "BoltzTraP2, band interpolation and Boltzmann transport, 3 runs (6 atoms, 6 bands): from 5 s (144 irreducible k-points) to 9 s (840 irreducible k-points) on 4 vCPUs (AMD EPYC), summing to 19 s.", "Together these used 9.8 vCPU-minutes."]}}